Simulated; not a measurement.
{"formula": "HfTi2NbC4", "space_group": "P2/m", "property": "electric field gradients and quadrupole couplings", "method": {"name": "r²SCAN", "program": "dft", "known_error": "In our tests on 74 crystals, 83 quadrupole couplings of various elements lay typically 10% from the measured ones, and within 25% four times in five, though small ones can be far off."}, "notes": ["The gradients are for atoms at rest. Vzz is the tensor's principal value of largest size. A coupling is the size of eQVzz/h, for the isotope's tabulated quadrupole moment Q (Stone, IAEA, INDC(NDS)-0833, 2021). A site's number counts its element's sites in the structure's order.", "Spin–orbit coupling is left out, which can move the gradients at and beside Hf. In our tests it moved some heavy elements' by next to nothing, and Bi's in Bi₂Se₃ by over half."], "caution": "Some of these results are doubtful; see the notes after them.", "structure": {"cell": {"a": 5.431, "b": 3.15, "c": 5.459, "beta": 109.51}, "sites": [["Hf", "1a", 0, 0, 0], ["Ti", "1e", 0.5, 0.5, 0], ["Ti", "1g", 0.5, 0, 0.5], ["Nb", "1f", 0, 0.5, 0.5], ["C", "2m", 0.2571, 0, 0.7487], ["C", "2n", 0.2595, 0.5, 0.2573]], "relaxed_in": "r²SCAN", "starting_structure": "a calculated one from the Alexandria database"}, "values": {"sites": {"Hf": {"Vzz_1e21_V_per_m2": 2.25, "asymmetry": 0.4, "isotope": "177Hf", "quadrupole_coupling_size_MHz": 184, "highest_NQR_line_MHz": 38.7}, "Ti1": {"Vzz_1e21_V_per_m2": 0.57, "asymmetry": 0.89, "isotope": "49Ti", "quadrupole_coupling_size_MHz": 3.43, "highest_NQR_line_MHz": 0.673}, "Ti2": {"Vzz_1e21_V_per_m2": 0.58, "asymmetry": 0.99, "isotope": "49Ti", "quadrupole_coupling_size_MHz": 3.48, "highest_NQR_line_MHz": 0.667}, "Nb": {"Vzz_1e21_V_per_m2": -1.76, "asymmetry": 0.46, "Vzz_axis": "at 22° to its shortest bond (to C)", "isotope": "93Nb", "quadrupole_coupling_size_MHz": 13.6, "highest_NQR_line_MHz": 2.23}, "C1": {"Vzz_1e21_V_per_m2": -0.15, "asymmetry": 0.27}, "C2": {"Vzz_1e21_V_per_m2": 0.12, "asymmetry": 0.28}}}, "ground_state": {"method": "r²SCAN", "program": "dft", "energy_above_hull_meV_per_atom": 27, "magnetic_order": "none"}, "notes_on_the_results": {"notes": ["By Löwdin's projections, Nb's d orbitals hold 3.85 electrons, and dxy + dx²−y² − (dxz + dyz)/2 − dz² is −0.02, with z along the axis of Vzz. These counts move charge from anions to cations, so they compare only between sites with like neighbours, and to about 0.03 electron. A positive imbalance makes Vzz more positive, but uneven p orbitals, which aren't counted, often outweigh it.", "At Hf, Ti1, Ti2, C1 and C2, a coarser mesh of k-points may change the gradient by up to a quarter, or by 0.04 × 10²¹ V/m² where it is small.", "Where the asymmetry is near 1, Vzz's sign and axis say little."]}, "run_times": {"this_property": ["r²SCAN single point with electric field gradients, 2 runs (8 atoms): 14 s (2,000 k-points) and 30 s (4,290 k-points) on 16 vCPUs (AMD EPYC).", "r²SCAN single point (8 atoms, 960 k-points): 11 s on 16 vCPUs (AMD EPYC).", "Together these used 15 vCPU-minutes."]}}